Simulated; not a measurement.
{"formula": "Cs4Cu2BiAs", "space_group": "Amm2", "property": "orbital make-up of the electronic states", "method": {"name": "r²SCAN+rVV10, with Löwdin's projections of the states", "program": "our DFT code", "known_error": "In our tests on 61 crystals, our DFT code and VASP agreed within 0.05 eV on a centre and 1 point on a share nine times in ten, but another choice of orbitals often changes a share by 10 to 60% of itself, and typically moves a centre by 0.1 eV, or by 0.3 for an early metal's d and 0.7 for a metal's p."}, "notes": ["Our DFT code projects the states on free atoms' orbitals, made orthogonal by Löwdin's method, and our own script averages over energy, so counts and shares are approximate.", "A shell's centre is the mean energy of the middle 80% of its filled states, over all its element's atoms, and its marks are the means around their 10% and 90% points. Its count includes its share of the bonds, so a formally empty shell has one too.", "Energies are from the valence-band top, and states are counted down to −12 eV, or −17 for Cs 5p, Bi 6s, Bi 6p, As 4s and As 4p. A shell may have gaps between its marks, so its centre is a mean and needn't be a level. Weight in a distant band can pull a mark far out, and the centre too.", "The shares of the highest filled and the lowest empty state are means over any states that are degenerate with them. Those within 0.3 eV can differ, since a flatter band nearby can outweigh that state.", "The empty d shell of Cs isn't projected on, so the other atoms' shares take in part of that weight.", "These states are calculated without spin–orbit coupling, which would split Bi 6p and Cs 5p.", "The remaining notes are on the crystal's structure and ground state.", "The gap in r²SCAN+rVV10 is typically 20 to 30% too narrow, by our tests."], "caution": "Some of these results are doubtful; see the notes after them.", "values": {"filled_shells": {"Cs 5p": {"electrons_per_atom": 6.0, "centre_eV": -9.87, "lower_mark_eV": -10.5, "upper_mark_eV": -9.4}, "Cu 3d": {"electrons_per_atom": 9.8, "centre_eV": -2.01, "lower_mark_eV": -2.8, "upper_mark_eV": -1.3}, "Bi 6s": {"electrons_per_atom": 1.8, "centre_eV": -9.81, "lower_mark_eV": -10.7, "upper_mark_eV": -8.4}, "Bi 6p": {"electrons_per_atom": 4.6, "centre_eV": -1.17, "lower_mark_eV": -2.9, "upper_mark_eV": -0.2}, "As 4s": {"electrons_per_atom": 1.8, "centre_eV": -9.86, "lower_mark_eV": -10.8, "upper_mark_eV": -6.8}, "As 4p": {"electrons_per_atom": 4.6, "centre_eV": -1.52, "lower_mark_eV": -3.4, "upper_mark_eV": -0.2}}, "shares_within_0.3_eV_of_the_valence_band_top_percent": {"Bi 6p": 35, "As 4p": 31, "Cu 3d": 20, "the rest": 13}, "shares_within_0.3_eV_of_the_conduction_band_bottom_percent": {"As 4p": 8, "Cu 3d": 3, "Bi 6p": 2, "Bi 6s": 2, "As 4s": 1, "the rest": 84}, "shares_of_the_highest_filled_state_percent": {"Bi 6p": 35, "As 4p": 33, "Cu 3d": 19, "the rest": 13}, "shares_of_the_lowest_empty_state_percent": {"As 4p": 8, "Bi 6p": 2, "Bi 6s": 2, "Cu 3d": 1, "the rest": 87}}, "structure": {"cell": {"a": 6.628, "b": 11.518, "c": 7.738}, "sites": [["Cs", "4d", 0, 0.1598, 0], ["Cs", "4e", 0.5, 0.1717, 0.3331], ["Cu", "4c", 0.2976, 0, 0.6929], ["Bi", "2a", 0, 0, 0.4736], ["As", "2b", 0.5, 0, 0.9336]], "relaxed_in": "r²SCAN+rVV10", "starting_structure": "a calculated one from the Open Quantum Materials Database"}, "ground_state": {"method": "r²SCAN+rVV10", "program": "our DFT code", "energy_above_hull_meV_per_atom": 39, "magnetic_order": "none"}, "notes_on_the_results": {"notes": ["The highest energy at which Cs 5p holds most of the states is −9.11 eV, and the next band begins 5.60 eV above that.", "The rest of the states lies in shells that aren't named, such as most elements' outer s, or in no orbital, as between the atoms. At the conduction-band bottom it is so large that the named shells are a poor description. Most metals' empty p shells aren't projected on, so their neighbours' counts and shares take in part of that weight."]}, "run_times": {"this_property": ["Our DFT code, r²SCAN+rVV10 single point with density of states (8 atoms, 4×4×4 k-mesh, 9×9×9 k-mesh for the density of states): 59 s on 16 vCPUs (Intel Xeon)."]}}